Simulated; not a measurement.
{"formula": "InSb2Se4Br", "space_group": "C2/m", "property": "the gap's shift by zero-point motion and by warming, and its slope", "method": {"name": "the gap with temperature, starting from the crystal as relaxed in r²SCAN+rVV10", "program": "VASP 6.6.1; our DFT code; the learned potential PET-OMAD; the learned potential PET-MAD", "settings": {"functional": "r2SCAN"}, "run_in": "r²SCAN", "in_general": "Second-order perturbation theory (Allen, Heine and Cardona, non-adiabatic) shifts the ground state's band edges by PBEsol's or r²SCAN's harmonic phonons, corrected for long polar waves. Thermal expansion comes from a learned potential, which relaxes the crystal itself, and its effect from the ground state's method. Anharmonicity, spin–orbit coupling and excitons are omitted. PBE's zero-point shifts mostly lie within 25% of measured ones (Miglio and others, 2020), and slopes are usually too gentle. A run that names no functional takes r²SCAN where the tool allows that for the crystal, and otherwise PBEsol. In our tests on 15 crystals, r²SCAN's zero-point shifts were 40% over measured ones at the median. PBEsol's shifts are ABINIT's or Quantum ESPRESSO 7.5's, with our own pseudopotentials. r²SCAN's are VASP's, from displaced supercells. Our scripts join the sums and work out α, the expansion, supercells' force constants and, outside ABINIT, the longest waves."}, "caution": "Some of these results are doubtful; see the notes after them.", "structure": {"cell": {"a": 20.929, "b": 4.005, "c": 12.056, "beta": 118.65}, "sites": [["In", "4i", 0.1636, 0, 0.4394], ["Sb", "4i", 0.2038, 0, 0.0933], ["Sb", "4i", 0.4523, 0, 0.2222], ["Se", "4i", 0.0381, 0, 0.2162], ["Se", "4i", 0.1798, 0, 0.8594], ["Se", "4i", 0.2877, 0, 0.6556], ["Se", "4i", 0.4015, 0, 0.9768], ["Br", "4i", 0.395, 0, 0.4669]], "relaxed_in": "r²SCAN+rVV10", "starting_structure": "a measured one from the Crystallography Open Database"}, "values": {"zero-point_shift_of_the_gap_with_r²SCAN's_phonons_in_meV": null, "shift_of_the_gap_at_300_K_from_the_static_crystal's_with_r²SCAN's_phonons_in_meV": null, "change_of_the_gap_with_temperature_near_300_K_with_r²SCAN's_phonons_in_meV/K": null, "change_of_the_gap_with_temperature_near_300_K_at_a_fixed_lattice_with_r²SCAN's_phonons_in_meV/K": null, "zero-point_shift_of_the_gap_at_a_fixed_lattice_with_r²SCAN's_phonons_in_meV": null, "shift_of_the_gap_at_300_K_at_a_fixed_lattice_with_r²SCAN's_phonons_in_meV": null, "band_gap_at_300_K_with_r²SCAN's_phonons_in_eV": null, "Fröhlich_coupling_α_of_the_more_strongly_coupled_carrier_with_r²SCAN's_phonons": null}, "notes_on_the_results": {"notes": ["The gap with temperature, by the non-adiabatic theory of Allen, Heine and Cardona in VASP, with r²SCAN's electrons and harmonic phonons in the ground state's own cell: not settled. In r²SCAN a phonon branch is imaginary or nearly so between the wave vectors that were calculated. Either the crystal is close to a distortion or the interpolation fails, and harmonic averages can't be trusted. What was calculated follows, but may be far off, and counts as no value. Relaxed again in this calculation, the atoms move by up to 0.01 Å. Between the ground state's band edges this calculation has a gap of 1.28 eV.", "At a fixed lattice, zero-point motion moves the valence edge (at a point near k = (0.52, 0, 0.04)) by +40 meV and the conduction edge (at a point near k = (0.67, 0, −0.5)) by −35, and so the gap by −75. At 300 K these are +98, −79 and −177 meV.", "For comparison, the long-range field of polar phonons alone would bind a hole by 25 meV (α = 1.4, with ⟨√m⟩² = 0.66 electron masses), and an electron by 17 meV (α = 0.93, with ⟨√m⟩² = 0.29 electron masses). That is Fröhlich's αħω, with ε∞ = 11.1, ε₀ = 39.2 and a mean polar phonon of 18 meV. The Born charges and ε∞ are by perturbation theory in our DFT code, with r²SCAN.", "The phonons' mean energy is 15 meV. The atoms' root mean square displacements along one axis at 0 and 300 K are, in pm: Se 4.5 and 12.7; Br 5.3 and 15.3; In 4.3 and 13.4; Sb 4.5 and 14.5.", "The crystal distorts, or has imaginary modes at rest or under a slight strain, in the learned potential PET-OMAD, which relaxes the structure in place of DFT. The thermal expansion is left out, since in the learned potential PET-MAD, which relaxes the structure in place of DFT, the crystal's phonons, averaged over its pulls and pushes, have an imaginary mode of 12i cm⁻¹. It may be unstable, or turn so under a slight strain, but a potential can also invent such a mode.", "Without the expansion there are no totals. At a fixed lattice, the gap changes by −0.453 meV/K near 300 K. None of these shifts is settled.", "The phonons were calculated in one supercell, of 96 atoms and with one wave vector for its electrons, and interpolated to a mesh of 18×18×8, with a correction for longer polar waves. Halving that mesh moves the shifts at 0 and 300 K by 17 and 3 meV, and the slope by 0.06 meV/K. The sum's broadening, of 20 meV, makes the polar phonons' part of the slope a tenth or two too steep. The valence edge's shift was taken 0.04 Å⁻¹ from it, at the nearest point that the sums' meshes hold, which makes it less sure. Some phonons come out imaginary or next to zero from the interpolation, and the imaginary ones are left out. Spin–orbit coupling is left out, which with Sb can change an edge and its shift.", "A second run, in a wider supercell, could outlast the 20 hours that a run is given here."]}, "run_times": {"this_calculation": ["Our DFT code, r²SCAN single point (16 atoms, 60 k-points): 12 s on 4 vCPUs (AMD EPYC).", "Our DFT code, r²SCAN DFPT permittivity and Born charges with their ground state (16 atoms, 60 k-points, further k-points of its own for the field's response): 3.1 min on 16 vCPUs (AMD EPYC).", "The learned potential PET-OMAD, relaxation, and quasi-harmonic phonons in supercells (16-atom unit cell): 63 s on 16 vCPUs (Intel Xeon).", "The learned potential PET-MAD, relaxation, and quasi-harmonic phonons in supercells (16-atom unit cell): 1.7 min on 16 vCPUs (Intel Xeon).", "Our DFT code, r²SCAN+rVV10 single point with band energies (16 atoms, 24 k-points, bands at 1 k-point): 8 s on 4 vCPUs (AMD EPYC)."]}}